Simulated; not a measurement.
{"formula": "SrScSi", "space_group": "P4/nmm", "property": "magnetic ground state among collinear orders", "method": {"name": "r²SCAN", "program": "dft", "known_error": "On metals with no moment on V to Ni or in an f shell in our tests, it told rightly whether a magnet has a net moment or is an antiferromagnet in 4 of 7, gave moments to 7 of 18 that have no magnetic order, and made weak magnets' moments several times too large. Its competing phases and elements may have used any of our builds. Put on one zero, their energies agreed within 0.13 meV per atom in nine of ten, but about one magnetic run in fifty ended in another state."}, "notes": ["The moments are spins alone, and a site's is that within a sphere whose radius is about 0.4 of its atom's shortest bond.", "r²SCAN can give a metal moments that are too large, or that the real one lacks, and can choose the wrong order."], "caution": "Some of these results are doubtful; see the notes after them.", "structure": {"origin_choice": 2, "cell": {"a": 4.53, "c": 7.961}, "sites": [["Sr", "2c", 0.25, 0.25, 0.3503], ["Sc", "2a", 0.75, 0.25, 0], ["Si", "2c", 0.25, 0.25, 0.7848]], "relaxed_in": "r²SCAN", "starting_structure": "a calculated one from the Alexandria database"}, "values": {"magnetic_order": "antiferromagnetic", "kind_of_order_is_decided_in_this_method": false, "net_moment_μB_per_formula_unit": 0.0, "site_moments_μB": {"Sr": [0.06, -0.06], "Sc": [0.43, -0.43], "Si": [0.05, -0.05]}, "list_of_orders": [{"order": "the ground state's order (spins opposed in none of the Sc–Sc pairs at 3.20 Å and all at 7.96 Å)", "energy_meV_per_magnetic_atom": -0.9}, {"order": "spins opposed in none of the Sc–Sc pairs at 3.20 Å and half at 7.96 Å", "energy_meV_per_magnetic_atom": -0.4}, {"order": "parallel spins", "energy_meV_per_magnetic_atom": 0}, {"order": "spins opposed in 1/4 of the Sc–Sc pairs at 3.20 Å and none at 7.96 Å (0.3 μB on Sc)", "energy_meV_per_magnetic_atom": 75}]}, "ground_state": {"method": "r²SCAN", "program": "dft", "energy_above_hull_meV_per_atom": 47}, "notes_on_the_results": {"notes": ["By their coarse meshes of k-points, the list's energies can be several meV off.", "The magnetic order is undecided, since the lowest states are too close to rank with confidence. One of them has a net moment of 1.0 μB per formula unit, and the values are for another. Spins are parallel out to 7.16 Å, and opposed in all of the Sc–Sc pairs at 7.96 Å and in all at 8.58 Å. The spins form alternating (001) layers, 8.0 Å apart.", "This is the lowest state found from 11 collinear starts. The list's distances and energies, per Sc, are from rougher runs with fewer k-points, on the structure relaxed from parallel spins. With the full k-points, and relaxed only where that promised a gain, this state lies 0.8 meV per Sc below parallel spins. Relaxing this order promised next to no gain, so its structure is the one to which the parallel start relaxed. The list leaves out further states, from +76 up."]}}